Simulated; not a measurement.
{"formula": "NbTe2", "space_group": "Fmm2", "property": "relaxed structure and formation energy", "method": {"name": "r²SCAN+rVV10", "program": "dft", "known_error": "On layered crystals in our tests, it missed measured formation enthalpies by 0.08 eV per atom and volumes by 1.9% on average. Its competing phases and elements may have used any of our builds. Put on one zero, their energies agreed within 0.13 meV per atom in nine of ten, but about one magnetic run in fifty ended in another state."}, "notes": ["A learned potential took the relaxation's first steps, and DFT finished it. No distortion of lower symmetry was looked for, except any that an order of spins or orbitals brings, so the crystal may be unstable against one.", "The values with spin–orbit coupling rest on a further run, with no atom moved and the spins started along c. All the others leave it out.", "The hull is built from a list of measured and predicted phases of these elements, in the same method. Most of those were relaxed by a learned potential and then loosely by DFT, which in a few left the potential's cell as it was.", "In our tests the cohesive energies of 22 transition metals missed by 0.4 eV per atom on average, and a compound carries its elements' errors in proportion.", "The states at the Fermi level are averaged over about 0.1 eV.", "The formation energy is relative to bcc Nb and trigonal Te.", "r²SCAN+rVV10 can give a metal moments that are too large, or that the real one lacks, and can choose the wrong order."], "caution": "Some of these results are doubtful; see the notes after them.", "structure": {"cell": {"a": 3.721, "b": 14.172, "c": 6.39}, "sites": [["Nb", "4a", 0, 0, 0], ["Te", "8c", 0, 0.1285, 0.3344]], "relaxed_in": "r²SCAN+rVV10", "before_relaxation": {"source": "a calculated one from the Alexandria database", "space_group": "Fmm2", "cell": {"a": 3.705, "b": 14.223, "c": 6.382}, "sites": [["Nb", "4a", 0, 0, 0], ["Te", "8c", 0, 0.1293, 0.3342]]}}, "values": {"formation_energy_eV_per_atom": -0.536, "energy_above_hull_meV_per_atom": 11, "cohesive_energy_eV_per_atom": 4.46, "band_gap_eV": 0.0, "states_at_fermi_level_per_eV_per_atom": 0.38, "unenhanced_sommerfeld_coefficient_mJ_per_K2_per_mol_of_atoms": 0.91, "density_g_per_cm3": 6.86, "volume_Å3_per_atom": 28.08, "magnetic_order": "ferromagnetic", "kind_of_order_is_decided_in_this_method": false, "net_moment_μB_per_formula_unit": 0.87, "formation_energy_with_spin_orbit_eV_per_atom": -0.532, "band_gap_with_spin_orbit_eV": 0.0, "states_at_fermi_level_with_spin_orbit_per_eV_per_atom": 0.4, "dimensions_of_bonding": 2, "is_polar": true, "nearest_neighbours_Å": {"Nb–Te": 2.81}, "neighbours": {"Nb": "6 Te at 2.81 Å [NbTe₆ trigonal prism]", "Te": "3 Nb at 2.81 Å"}, "shortest_distances_of_other_pairs_Å": {"Nb–Nb": 3.7}, "lowest_mixture_of_other_formulas": [{"formula": "Nb5Te8", "space_group": "P312", "share_of_atoms": 0.619, "formation_energy_eV_per_atom": -0.535, "structure_is_by_analogy": true}, {"formula": "NbTe3", "space_group": "Cmcm", "share_of_atoms": 0.381, "formation_energy_eV_per_atom": -0.429, "structure_is_from": "Alexandria"}], "energy_above_that_mixture_meV_per_atom": -42}, "measured": ["Measured on NbTe2 (C2/m): Sommerfeld coefficient 1 mJ/(K²·mol of atoms).", "Measured on NbTe2 (phase not stated): band gap 0 eV (metallic, no gap).", "Measured on NbTe2 (C2/m): density 7.6 g/cm³.", "Measured on NbTe2 (C2/m): density 7.62 g/cm³.", "Measured on NbTe2 (hexagonal): density 7.62 g/cm³.", "Measured on NbTe2 (C2/m): volume 26.20 Å³/atom (diffraction)."], "notes_on_the_results": {"notes": ["Another state ties with parallel spins, which are shown by convention.", "In a separate calculation of its elastic constants at 0 K, a strain lowered the structure's energy, so it came out mechanically unstable. These values are for it undistorted.", "Through its 6 Te, Nb shares edges with 6 Nb.", "The strongest bonds, judged by their lengths, form layers, and the shortest contact between those is Te–Te at 3.91 Å.", "The crystal lies 11 meV per atom above another structure of this formula, a measured one (COD 2310357) in space group C2/m. That structure has a formation energy of −0.547 eV per atom and 26.6 Å³ per atom, and is listed with 9 atoms in its primitive cell. On its own mesh of k-points, that structure's gap is zero in r²SCAN+rVV10.", "The magnetic order is undecided, since the lowest states are too close to rank with confidence."]}, "run_times": {"relaxation_and_ground_state": ["The learned potential PET-MAD, first guess at the structure, which DFT may not use (3 atoms): 12 s on 4 vCPUs (AMD EPYC).", "r²SCAN+rVV10 single point, 10 runs: from 8 s (3 atoms, 96 k-points, spin-polarised) to 19 s (6 atoms, 240 k-points, spin-polarised, light settings) on 4 vCPUs (AMD EPYC), summing to 2.4 min.", "r²SCAN+rVV10 single point, 5 runs (spin-polarised, light settings): from 12 s (6 atoms, 240 k-points) to 17 s (12 atoms, 144 k-points) on 16 vCPUs (AMD EPYC), summing to 67 s.", "r²SCAN+rVV10 relaxation, 5 runs (spin-polarised): from 15 s (3 atoms, 448 k-points, 7 steps) to 90 s (12 atoms, 800 k-points, 4 steps) on 16 vCPUs (AMD EPYC), summing to 4.2 min.", "r²SCAN+rVV10 single point with band energies (3 atoms, 3,200 k-points, bands at 433 k-points, spin-polarised): 25 s on 16 vCPUs (AMD EPYC).", "r²SCAN+rVV10 single point with density of states (3 atoms, 1,875 k-points, spin-polarised): 25 s on 16 vCPUs (AMD EPYC).", "r²SCAN+rVV10+SOC single point with density of states (3 atoms, 1,875 k-points): 46 s on 16 vCPUs (AMD EPYC).", "Together these used 2.0 vCPU-hours."]}}